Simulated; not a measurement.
{"formula": "TiIr4Zn2Ge", "space_group": "P4/mmm", "property": "relaxed structure and formation energy", "method": {"name": "r²SCAN", "program": "our DFT code", "known_error": "On alloys and other crystals with few anions or none in our tests, it missed measured formation enthalpies by 0.05 eV per atom and volumes by 1.5% on average. Its competing phases and elements may have used any of our builds. Put on one zero, their energies agreed within 0.13 meV per atom in nine of ten, but about one magnetic run in fifty ended in another state."}, "notes": ["A learned potential took the relaxation's first steps, and DFT finished it. No distortion of lower symmetry was looked for, except any that an order of spins or orbitals brings, so the crystal may be unstable against one.", "The values with spin–orbit coupling rest on a further run, with no atom moved. All the others leave it out. In our tests on six compounds, our DFT code and VASP differed by 0.01 eV per atom on average in the coupling's effect on the formation energy.", "The hull is built from a list of measured and predicted phases of these elements, in the same method. Most of those were relaxed by a learned potential and then loosely by DFT, which in a few left the potential's cell as it was.", "In our tests the cohesive energies of 22 transition metals missed by 0.4 eV per atom on average, and a compound carries its elements' errors in proportion.", "The states at the Fermi level are averaged over about 0.1 eV.", "A label such as Zn1 counts that element's sites, in the structure's order.", "Our list of phases has no other structure of this formula, so none was compared."], "structure": {"cell": {"a": 4.233, "c": 6.192}, "sites": [["Ti", "1a", 0, 0, 0], ["Ir", "4i", 0, 0.5, 0.2571], ["Zn", "1b", 0, 0, 0.5], ["Zn", "1c", 0.5, 0.5, 0], ["Ge", "1d", 0.5, 0.5, 0.5]], "relaxed_in": "r²SCAN", "before_relaxation": {"source": "a calculated one from the Open Quantum Materials Database", "space_group": "P4/mmm", "cell": {"a": 4.281, "c": 6.209}, "sites": [["Ti", "1a", 0, 0, 0], ["Ir", "4i", 0, 0.5, 0.2561], ["Zn", "1b", 0, 0, 0.5], ["Zn", "1c", 0.5, 0.5, 0], ["Ge", "1d", 0.5, 0.5, 0.5]]}}, "values": {"formation_energy_eV_per_atom": -0.524, "energy_above_hull_meV_per_atom": 35, "cohesive_energy_eV_per_atom": 5.52, "band_gap_eV": 0.0, "states_at_fermi_level_per_eV_per_atom": 0.26, "unenhanced_sommerfeld_coefficient_mJ_per_K2_per_mol_of_atoms": 0.62, "density_g_per_cm3": 15.26, "volume_Å3_per_atom": 13.87, "magnetic_order": "none", "formation_energy_with_spin_orbit_eV_per_atom": -0.498, "band_gap_with_spin_orbit_eV": 0.0, "states_at_fermi_level_with_spin_orbit_per_eV_per_atom": 0.26, "dimensions_of_bonding": 3, "is_polar": false, "nearest_neighbours_Å": {"Ir–Ge": 2.6, "Ir–Zn": 2.6, "Ti–Ir": 2.65}, "neighbours": {"Ti": "8 Ir at 2.65 Å and 6 Zn (4 at 2.99 and 2 at 3.10 Å)", "Ir": "4 Zn (2 at 2.60 and 2 at 2.65 Å), 2 Ge at 2.60 Å, 2 Ti at 2.65 Å and 5 Ir (4 at 2.99 and 1 at 3.01 Å)", "Zn1": "8 Ir at 2.60 Å, 4 Ge at 2.99 Å and 2 Ti at 3.10 Å", "Zn2": "8 Ir at 2.65 Å, 4 Ti at 2.99 Å and 2 Ge at 3.10 Å", "Ge": "8 Ir at 2.60 Å and 6 Zn (4 at 2.99 and 2 at 3.10 Å)"}, "lowest_mixture_of_other_formulas": [{"formula": "Ir4Zn9", "space_group": "I4/mmm", "share_of_atoms": 0.275, "formation_energy_eV_per_atom": -0.305, "structure_is_from": "our own calculations"}, {"formula": "TiIr3", "space_group": "Pm-3m", "share_of_atoms": 0.262, "formation_energy_eV_per_atom": -0.782, "structure_is_from": "the Materials Project"}, {"formula": "TiIr2Zn", "space_group": "Fm-3m", "share_of_atoms": 0.238, "formation_energy_eV_per_atom": -0.801, "structure_is_from": "the Materials Project"}, {"formula": "Ir4Ge5", "space_group": "P-4c2", "share_of_atoms": 0.225, "formation_energy_eV_per_atom": -0.355, "structure_is_from": "the Materials Project"}], "energy_above_that_mixture_meV_per_atom": 35}, "notes_on_the_results": {"notes": ["The formation energy is relative to ω-Ti (lower in r²SCAN than its usual form), fcc Ir, hcp Zn and diamond Ge.", "No lower state came from starting with parallel spins.", "Its electrons could fill whole bands, but these overlap the next by at least 0.71 eV."]}, "run_times": {"relaxation_and_ground_state": ["The learned potential PET-MAD, first guess at the structure, which DFT may not use (8 atoms): 12 s on 4 vCPUs (AMD EPYC).", "Our DFT code, r²SCAN single point, 5 runs (8 atoms): from 8 s (96 k-points, spin-polarised) to 16 s (810 k-points) on 4 vCPUs (AMD EPYC), summing to 59 s.", "Our DFT code, r²SCAN relaxation (8 atoms, 384 k-points, 5 steps): 16 s on 4 vCPUs (AMD EPYC).", "Our DFT code, r²SCAN single point with band energies, 3 runs (8 atoms, 392 k-points): from 8 s (bands at 18 k-points) to 20 s (bands at 193 k-points) on 4 vCPUs (AMD EPYC), summing to 37 s.", "Our DFT code, r²SCAN single point with band energies (8 atoms, 392 k-points, bands at 605 k-points): 9 s on 16 vCPUs (AMD EPYC).", "Our DFT code, r²SCAN single point with density of states (8 atoms, 245 k-points, 1,960-point k-mesh for the density of states): 12 s on 4 vCPUs (AMD EPYC).", "Our DFT code, r²SCAN+SOC single point with density of states (8 atoms, 245 k-points, 1,960-point k-mesh for the density of states): 23 s on 16 vCPUs (AMD EPYC).", "Together these used 18 vCPU-minutes."]}}